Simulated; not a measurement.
{"formula": "MnAl2Cl8", "space_group": "C2/c", "property": "altermagnetism and spin splitting", "method": {"name": "r²SCAN+U+rVV10 (U = 1.7 eV on Mn)", "program": "dft", "known_error": "Its classing of a given order agreed with a second analysis for all 137 antiferromagnets in our tests, so it is as sure as the calculated order and structure."}, "notes": ["These values belong to the calculated collinear order, which may well not be the real one, and another order would have others.", "The remaining notes are on the crystal's structure and ground state.", "In our tests on five chlorides and bromides, the gap in r²SCAN with a U was up to 1.5 eV too narrow.", "r²SCAN+U+rVV10 can choose the wrong magnetic order, or give one to a crystal that really has none."], "caution": "The crystal's structure or ground state is in some doubt; see the notes after the results.", "values": {"is_altermagnet": false, "largest_spin_moment_within_a_sphere_μB": 4.5}, "structure": {"cell": {"a": 16.981, "b": 7.583, "c": 11.672, "beta": 131.75}, "sites": [["Mn", "4e", 0, -0.0165, 0.25], ["Al", "8f", 0.0905, 0.2579, 0.5351], ["Cl", "8f", 0.0696, 0.2288, 0.1837], ["Cl", "8f", 0.0917, 0.2548, 0.7225], ["Cl", "8f", 0.1619, 0.0208, 0.5328], ["Cl", "8f", 0.1633, 0.4894, 0.5482]], "relaxed_in": "r²SCAN+U+rVV10 (U = 1.7 eV on Mn)", "starting_structure": "a calculated one from the Alexandria database"}, "ground_state": {"method": "r²SCAN+U+rVV10", "program": "dft", "energy_above_hull_meV_per_atom": 19, "magnetic_order": "antiferromagnetic", "kind_of_order_is_decided_in_this_method": false}, "notes_on_the_results": {"notes": ["In the calculated order, spins are opposed in all of the Mn–Mn pairs at 5.84 Å and in all at 7.26 Å. The real crystal's pattern can be another.", "It isn't an altermagnet, since an inversion takes one spin's atoms to the other's, which makes the two spins' bands the same at every k-point. None of the orders that were searched is one.", "The remaining notes are on the crystal's structure and ground state.", "The crystal's relaxation moved far from the starting structure.", "The magnetic order is undecided, since the lowest states are too close to rank with confidence.", "The gap depends on the order: in r²SCAN+U+rVV10 and on the same k-points, another state, with a net moment of 5.0 μB per formula unit, has a gap that is 0.09 eV narrower."]}}